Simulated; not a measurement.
{"formula": "Au4In3Sb3", "space_group": "P3m1", "property": "plasma frequency and Fermi velocity", "method": {"name": "r²SCAN", "program": "The DFT code and BoltzTraP2 26.3.1", "known_error": "In our tests on 28 metals, its plasma frequencies missed the measured ones by 13% in the median and were mostly too high, most of all in the magnets Fe and FeSn, at 1.7 and 2.6 times the measured."}, "notes": ["BoltzTraP2 interpolated the bands from 680 irreducible k-points. The sums over the Fermi surface are at 300 K, without spin–orbit coupling. The plasma frequency is Drude's, unscreened. All electrons are taken to have one mean free path λ, which isn't calculated. Correlations that make electrons heavier are left out."], "structure": {"cell": {"a": 4.588, "c": 13.276}, "sites": [["Au", "1a", 0, 0, 0], ["Au", "1a", 0, 0, 0.2204], ["Au", "1b", "1/3", "2/3", 0.503], ["Au", "1b", "1/3", "2/3", 0.7194], ["In", "1a", 0, 0, 0.4332], ["In", "1a", 0, 0, 0.7834], ["In", "1b", "1/3", "2/3", 0.2904], ["Sb", "1b", "1/3", "2/3", 0.9305], ["Sb", "1c", "2/3", "1/3", 0.1274], ["Sb", "1c", "2/3", "1/3", 0.6022]], "relaxed_in": "r²SCAN", "starting_structure": "a calculated one, made by putting other elements into a structure from the Materials Project or the Crystallography Open Database and relaxing it with the learned potential PET-OMat"}, "values": {"plasma_frequency_eV": 4.49, "rms_fermi_velocity_1e5_m_per_s": 7.44, "resistivity_times_mean_free_path_1e-16_ohm_m2": 19.4, "lowest_plasma_frequency_eV": 4.24, "highest_plasma_frequency_eV": 4.61, "resistivity_times_mean_free_path_along_best_axis_1e-16_ohm_m2": 18.1, "resistivity_times_mean_free_path_along_worst_axis_1e-16_ohm_m2": 22.5}, "ground_state": {"method": "r²SCAN", "program": "dft", "energy_above_hull_meV_per_atom": 66, "magnetic_order": "none"}, "notes_on_the_results": {"notes": ["The plasma frequency is 4.61 eV in the ab plane and 4.24 along c, with a root mean square of 4.49. On their own k-mesh, these sums have 0.34 states per eV and atom at the Fermi level.", "The resistivity times λ is 18.1 × 10⁻¹⁶ Ω m² in the ab plane and 22.5 along c, with a harmonic mean of 19.4."]}, "run_times": {"this_property": ["r²SCAN single point with band energies (10 atoms, 225 k-points, bands at 50 k-points): 27 s on 4 vCPUs (AMD EPYC).", "r²SCAN single point with band energies, 6 runs (10 atoms, 225 k-points): from 23 s (bands at 104 k-points) to 50 s (bands at 680 k-points) on 16 vCPUs (AMD EPYC), summing to 3.5 min.", "BoltzTraP2, band interpolation and Boltzmann transport, 4 runs (10 atoms): from 5 s (8 bands, 50 irreducible k-points) to 9 s (9 bands, 680 irreducible k-points) on 4 vCPUs (AMD EPYC), summing to 29 s.", "Together these used 61 vCPU-minutes."]}}